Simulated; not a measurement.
{"material": "amorphous Ti₀.₆Mg₀.₄O₁.₆ on GaN", "family": "amorphous insulators on GaN and silicon carbide", "design": {"channel": "GaN", "host": "Ti", "guest": "Mg", "share": 0.4, "nitrogen": 0}, "what": "one periodic stack of amorphous Ti₀.₆Mg₀.₄O₁.₆ and GaN(0001), with two interfaces", "formula": "Ga120Mg18Ti27H18N120O81", "method": "Quenched from the melt with the learned potential PET-MAD, and partly relaxed in r²SCAN with the channel's inner planes held. The barriers use this stack's line-up, HSE06 edges for the channel, and dielectric-dependent PBE0 edges for the vibrating glass. The channel is two mirrored halves, whose backs are capped with hydrogen and face each other across a gap.", "check_against_measurements": {"summary": "Barriers for holes were compared with 18 photoemission values from three groups, mostly of simple oxides on GaN. A change of insulator within one group's values was 0.63 eV off, against 1.03 eV for predicting no change, but among the metal oxides alone it was hardly better than predicting no change. Barriers for electrons failed the same check (1.6 eV off, no better than no change), and oxynitrides, the interface's own dipole and the other properties are unchecked.", "properties": {"barrier for holes": {"bar": "missed, with an error in a change of 0.63 eV, where 0.5 was allowed and predicting no change gives 1.03", "least_change_taken_as_resolved": "0.65 eV"}}, "failed": {"barrier for electrons": "an error in a change of 1.63 eV, against a bar of 0.50 and 1.60 for predicting no change"}}, "caveats": ["The hybrid's gaps of these glasses can miss those of real films by about 2 eV either way. Silica's is 9.9 eV against a measured 8.9 (Afanas'ev and Stesmans, 2000), and MgO's barriers on GaN are 2.3 eV for holes and 0.1 for electrons, against a measured 1.2 and 2.8 (Supardan and colleagues, 2019)."], "caution": "Some of these results are doubtful; see the notes after them.", "against_photoemission": "This very pair wasn't compared. In the check's TiO₂ on GaN, the insulator's conduction edge over the channel's valence edge is 0.53 eV above one group's measured value, and the barrier for holes is 0.34 eV above one group's measured value. This design may miss by another amount.", "quench_ps": 13.8, "barriers_ev": {"electrons": 1.257, "holes": 0.771}, "r2scan_gap_at_one_k_point_ev": 2.27, "largest_force_left_ev_angstrom": 0.075, "structure_from_learned_potential": {"lattice_angstrom": [[9.567, 5.524, 0.0], [-9.567, 5.524, 0.0], [0.0, 0.0, 46.187]], "sites_fractional": [["Ga", 0.9993, 0.496, 0.6056], ["Ga", 0.164, 0.8269, 0.6057], ["Ga", 0.987, 0.9876, 0.6107], ["Ga", 0.1624, 0.3265, 0.6089], ["Ga", 0.3288, 0.6596, 0.6062], ["Ga", 0.327, 0.1582, 0.607], ["Ga", 0.4951, 0.4962, 0.6066], ["Ga", 0.6611, 0.829, 0.6082], ["Ga", 0.4964, 0.9949, 0.6059], ["Ga", 0.6632, 0.3287, 0.604], ["Ga", 0.8308, 0.6622, 0.6082], ["Ga", 0.8266, 0.1597, 0.6087], ["N", 0.165, 0.661, 0.5921], ["N", 0.3291, 0.9941, 0.5928], ["N", 0.1568, 0.156, 0.5958], ["N", 0.3273, 0.4909, 0.593], ["N", 0.4952, 0.8276, 0.5932], ["N", 0.4941, 0.3286, 0.5932], ["N", 0.6652, 0.664, 0.5941], ["N", 0.8275, 0.9944, 0.5943], ["N", 0.664, 0.1621, 0.5924], ["N", 0.8315, 0.4976, 0.5932], ["N", 0.9959, 0.8292, 0.5943], ["N", 0.996, 0.3258, 0.5941], ["Ga", 0.1669, 0.666, 0.5505], ["Ga", 0.3331, 0.9994, 0.5508], ["Ga", 0.1645, 0.1649, 0.5523], ["Ga", 0.3322, 0.4984, 0.5511], ["Ga", 0.4998, 0.8325, 0.5511], ["Ga", 0.4988, 0.3329, 0.5509], ["Ga", 0.6669, 0.6668, 0.5516], ["Ga", 0.8329, 0.9994, 0.5519], ["Ga", 0.6671, 0.1658, 0.5507], ["Ga", 0.8337, 0.5007, 0.5509], ["Ga", 0.9992, 0.8335, 0.5517], ["Ga", 0.9996, 0.3318, 0.5516], ["N", 0.0, 0.5, 0.5374], ["N", 0.1667, 0.8333, 0.5374], ["N", 0.0, 0.0, 0.5374], ["N", 0.1667, 0.3333, 0.5374], ["N", 0.3333, 0.6667, 0.5374], ["N", 0.3333, 0.1667, 0.5374], ["N", 0.5, 0.5, 0.5374], ["N", 0.6667, 0.8333, 0.5374], ["N", 0.5, 0.0, 0.5374], ["N", 0.6667, 0.3333, 0.5374], ["N", 0.8333, 0.6667, 0.5374], ["N", 0.8333, 0.1667, 0.5374], ["Ga", 0.0, 0.5, 0.495], ["Ga", 0.1667, 0.8333, 0.495], ["Ga", 0.0, 0.0, 0.495], ["Ga", 0.1667, 0.3333, 0.495], ["Ga", 0.3333, 0.6667, 0.495], ["Ga", 0.3333, 0.1667, 0.495], ["Ga", 0.5, 0.5, 0.495], ["Ga", 0.6667, 0.8333, 0.495], ["Ga", 0.5, 0.0, 0.495], ["Ga", 0.6667, 0.3333, 0.495], ["Ga", 0.8333, 0.6667, 0.495], ["Ga", 0.8333, 0.1667, 0.495], ["N", 0.1667, 0.6667, 0.4812], ["N", 0.3333, 1.0, 0.4812], ["N", 0.1667, 0.1667, 0.4812], ["N", 0.3333, 0.5, 0.4812], ["N", 0.5, 0.8333, 0.4812], ["N", 0.5, 0.3333, 0.4812], ["N", 0.6667, 0.6667, 0.4812], ["N", 0.8333, 1.0, 0.4812], ["N", 0.6667, 0.1667, 0.4812], ["N", 0.8333, 0.5, 0.4812], ["N", 0.0, 0.8333, 0.4812], ["N", 1.0, 0.3333, 0.4812], ["Ga", 0.1667, 0.6667, 0.4388], ["Ga", 0.3333, 1.0, 0.4388], ["Ga", 0.1667, 0.1667, 0.4388], ["Ga", 0.3333, 0.5, 0.4388], ["Ga", 0.5, 0.8333, 0.4388], ["Ga", 0.5, 0.3333, 0.4388], ["Ga", 0.6667, 0.6667, 0.4388], ["Ga", 0.8333, 1.0, 0.4388], ["Ga", 0.6667, 0.1667, 0.4388], ["Ga", 0.8333, 0.5, 0.4388], ["Ga", 0.0, 0.8333, 0.4388], ["Ga", 1.0, 0.3333, 0.4388], ["N", 0.0, 0.5, 0.4249], ["N", 0.1667, 0.8333, 0.4249], ["N", 0.0, 0.0, 0.4249], ["N", 0.1667, 0.3333, 0.4249], ["N", 0.3333, 0.6667, 0.4249], ["N", 0.3333, 0.1667, 0.4249], ["N", 0.5, 0.5, 0.4249], ["N", 0.6667, 0.8333, 0.4249], ["N", 0.5, 0.0, 0.4249], ["N", 0.6667, 0.3333, 0.4249], ["N", 0.8333, 0.6667, 0.4249], ["N", 0.8333, 0.1667, 0.4249], ["Ga", 0.0, 0.5, 0.3826], ["Ga", 0.1667, 0.8333, 0.3826], ["Ga", 0.0, 0.0, 0.3826], ["Ga", 0.1667, 0.3333, 0.3826], ["Ga", 0.3333, 0.6667, 0.3826], ["Ga", 0.3333, 0.1667, 0.3826], ["Ga", 0.5, 0.5, 0.3826], ["Ga", 0.6667, 0.8333, 0.3826], ["Ga", 0.5, 0.0, 0.3826], ["Ga", 0.6667, 0.3333, 0.3826], ["Ga", 0.8333, 0.6667, 0.3826], ["Ga", 0.8333, 0.1667, 0.3826], ["N", 0.1667, 0.6667, 0.3687], ["N", 0.3333, 1.0, 0.3687], ["N", 0.1667, 0.1667, 0.3687], ["N", 0.3333, 0.5, 0.3687], ["N", 0.5, 0.8333, 0.3687], ["N", 0.5, 0.3333, 0.3687], ["N", 0.6667, 0.6667, 0.3687], ["N", 0.8333, 1.0, 0.3687], ["N", 0.6667, 0.1667, 0.3687], ["N", 0.8333, 0.5, 0.3687], ["N", 0.0, 0.8333, 0.3687], ["N", 1.0, 0.3333, 0.3687], ["H", 0.3333, 1.0, 0.3466], ["H", 0.1667, 0.1667, 0.3466], ["H", 0.3333, 0.5, 0.3466], ["H", 0.5, 0.8333, 0.3466], ["H", 0.6667, 0.6667, 0.3466], ["H", 0.6667, 0.1667, 0.3466], ["H", 0.8333, 0.5, 0.3466], ["H", 0.0, 0.8333, 0.3466], ["H", 1.0, 0.3333, 0.3466], ["Ga", 0.0027, 0.5048, 0.0002], ["Ga", 0.1675, 0.8372, 0.0035], ["Ga", 0.0047, 0.0062, 0.9995], ["Ga", 0.1709, 0.337, 0.0005], ["Ga", 0.3286, 0.6654, 0.9952], ["Ga", 0.334, 0.1711, 0.001], ["Ga", 0.5062, 0.5055, 0.9978], ["Ga", 0.6675, 0.8361, 0.9999], ["Ga", 0.5, 0.0013, 0.0032], ["Ga", 0.6666, 0.3351, 0.0], ["Ga", 0.8376, 0.6734, 0.9998], ["Ga", 0.8328, 0.1689, 0.0005], ["N", 0.1699, 0.6699, 0.0141], ["N", 0.3352, 0.0052, 0.0154], ["N", 0.168, 0.1702, 0.0151], ["N", 0.339, 0.506, 0.0123], ["N", 0.4968, 0.8305, 0.0127], ["N", 0.5025, 0.339, 0.0134], ["N", 0.6692, 0.6697, 0.0137], ["N", 0.8351, 0.0027, 0.0131], ["N", 0.6672, 0.1703, 0.0151], ["N", 0.8335, 0.503, 0.0128], ["N", 0.0001, 0.8381, 0.0149], ["N", 0.0016, 0.3361, 0.0131], ["Ga", 0.1682, 0.6667, 0.0561], ["Ga", 0.3336, 0.0012, 0.0571], ["Ga", 0.1667, 0.1668, 0.0565], ["Ga", 0.3351, 0.5018, 0.0551], ["Ga", 0.4987, 0.8313, 0.0555], ["Ga", 0.5005, 0.3347, 0.0559], ["Ga", 0.6667, 0.6665, 0.0558], ["Ga", 0.8338, 0.0, 0.0558], ["Ga", 0.667, 0.1676, 0.0568], ["Ga", 0.8334, 0.5007, 0.0558], ["Ga", 0.9994, 0.834, 0.0566], ["Ga", 0.0005, 0.3337, 0.0559], ["N", 0.0, 0.5, 0.0701], ["N", 0.1667, 0.8333, 0.0701], ["N", 0.0, 0.0, 0.0701], ["N", 0.1667, 0.3333, 0.0701], ["N", 0.3333, 0.6667, 0.0701], ["N", 0.3333, 0.1667, 0.0701], ["N", 0.5, 0.5, 0.0701], ["N", 0.6667, 0.8333, 0.0701], ["N", 0.5, 0.0, 0.0701], ["N", 0.6667, 0.3333, 0.0701], ["N", 0.8333, 0.6667, 0.0701], ["N", 0.8333, 0.1667, 0.0701], ["Ga", 0.0, 0.5, 0.1125], ["Ga", 0.1667, 0.8333, 0.1125], ["Ga", 0.0, 0.0, 0.1125], ["Ga", 0.1667, 0.3333, 0.1125], ["Ga", 0.3333, 0.6667, 0.1125], ["Ga", 0.3333, 0.1667, 0.1125], ["Ga", 0.5, 0.5, 0.1125], ["Ga", 0.6667, 0.8333, 0.1125], ["Ga", 0.5, 0.0, 0.1125], ["Ga", 0.6667, 0.3333, 0.1125], ["Ga", 0.8333, 0.6667, 0.1125], ["Ga", 0.8333, 0.1667, 0.1125], ["N", 0.1667, 0.6667, 0.1263], ["N", 0.3333, 1.0, 0.1263], ["N", 0.1667, 0.1667, 0.1263], ["N", 0.3333, 0.5, 0.1263], ["N", 0.5, 0.8333, 0.1263], ["N", 0.5, 0.3333, 0.1263], ["N", 0.6667, 0.6667, 0.1263], ["N", 0.8333, 1.0, 0.1263], ["N", 0.6667, 0.1667, 0.1263], ["N", 0.8333, 0.5, 0.1263], ["N", 0.0, 0.8333, 0.1263], ["N", 1.0, 0.3333, 0.1263], ["Ga", 0.1667, 0.6667, 0.1687], ["Ga", 0.3333, 1.0, 0.1687], ["Ga", 0.1667, 0.1667, 0.1687], ["Ga", 0.3333, 0.5, 0.1687], ["Ga", 0.5, 0.8333, 0.1687], ["Ga", 0.5, 0.3333, 0.1687], ["Ga", 0.6667, 0.6667, 0.1687], ["Ga", 0.8333, 1.0, 0.1687], ["Ga", 0.6667, 0.1667, 0.1687], ["Ga", 0.8333, 0.5, 0.1687], ["Ga", 0.0, 0.8333, 0.1687], ["Ga", 1.0, 0.3333, 0.1687], ["N", 0.0, 0.5, 0.1826], ["N", 0.1667, 0.8333, 0.1826], ["N", 0.0, 0.0, 0.1826], ["N", 0.1667, 0.3333, 0.1826], ["N", 0.3333, 0.6667, 0.1826], ["N", 0.3333, 0.1667, 0.1826], ["N", 0.5, 0.5, 0.1826], ["N", 0.6667, 0.8333, 0.1826], ["N", 0.5, 0.0, 0.1826], ["N", 0.6667, 0.3333, 0.1826], ["N", 0.8333, 0.6667, 0.1826], ["N", 0.8333, 0.1667, 0.1826], ["Ga", 0.0, 0.5, 0.2249], ["Ga", 0.1667, 0.8333, 0.2249], ["Ga", 0.0, 0.0, 0.2249], ["Ga", 0.1667, 0.3333, 0.2249], ["Ga", 0.3333, 0.6667, 0.2249], ["Ga", 0.3333, 0.1667, 0.2249], ["Ga", 0.5, 0.5, 0.2249], ["Ga", 0.6667, 0.8333, 0.2249], ["Ga", 0.5, 0.0, 0.2249], ["Ga", 0.6667, 0.3333, 0.2249], ["Ga", 0.8333, 0.6667, 0.2249], ["Ga", 0.8333, 0.1667, 0.2249], ["N", 0.1667, 0.6667, 0.2388], ["N", 0.3333, 1.0, 0.2388], ["N", 0.1667, 0.1667, 0.2388], ["N", 0.3333, 0.5, 0.2388], ["N", 0.5, 0.8333, 0.2388], ["N", 0.5, 0.3333, 0.2388], ["N", 0.6667, 0.6667, 0.2388], ["N", 0.8333, 1.0, 0.2388], ["N", 0.6667, 0.1667, 0.2388], ["N", 0.8333, 0.5, 0.2388], ["N", 0.0, 0.8333, 0.2388], ["N", 1.0, 0.3333, 0.2388], ["H", 0.3333, 1.0, 0.2609], ["H", 0.1667, 0.1667, 0.2609], ["H", 0.3333, 0.5, 0.2609], ["H", 0.5, 0.8333, 0.2609], ["H", 0.6667, 0.6667, 0.2609], ["H", 0.6667, 0.1667, 0.2609], ["H", 0.8333, 0.5, 0.2609], ["H", 0.0, 0.8333, 0.2609], ["H", 1.0, 0.3333, 0.2609], ["O", 0.987, 0.4499, 0.9077], ["Ti", 0.9379, 0.4391, 0.725], ["O", 0.3904, 0.2091, 0.8584], ["O", 0.4921, 0.0103, 0.9628], ["O", 0.4663, 0.1454, 0.918], ["Ti", 0.1266, 0.6081, 0.9311], ["O", 0.0439, 0.7148, 0.9176], ["Mg", 0.1523, 0.8508, 0.8321], ["O", 0.8314, 0.6501, 0.6494], ["O", 0.0183, 0.5327, 0.9612], ["Mg", 0.9697, 0.1448, 0.6775], ["O", 0.8934, 0.2662, 0.8639], ["O", 0.297, 0.6347, 0.9556], ["O", 0.962, 0.3165, 0.7474], ["Mg", 0.0608, 0.9507, 0.7188], ["Mg", 0.7625, 0.6936, 0.8151], ["Ti", 0.6475, 0.1552, 0.9437], ["O", 0.7092, 0.1622, 0.9053], ["O", 0.3533, 0.3373, 0.9179], ["Mg", 0.6392, 0.8796, 0.7881], ["O", 0.8655, 0.0204, 0.8632], ["O", 0.6403, 0.1129, 0.8443], ["Ti", 0.8456, 0.8011, 0.6766], ["Ti", 0.6902, 0.7064, 0.9381], ["O", 0.628, 0.4921, 0.8107], ["O", 0.5997, 0.4631, 0.7441], ["Mg", 0.7697, 0.9526, 0.7365], ["Ti", 0.2636, 0.1575, 0.8283], ["Ti", 0.176, 0.1887, 0.9386], ["O", 0.6315, 0.8189, 0.6483], ["Ti", 0.1622, 0.4742, 0.6716], ["O", 0.5793, 0.6734, 0.9074], ["Ti", 0.7264, 0.073, 0.8736], ["O", 0.4703, 0.8851, 0.7995], ["Mg", 0.652, 0.4871, 0.6685], ["O", 0.0024, 0.4938, 0.6457], ["O", 0.08, 0.1088, 0.8139], ["O", 0.3387, 0.1497, 0.6467], ["O", 0.7795, 0.0226, 0.6967], ["O", 0.6516, 0.6443, 0.6916], ["O", 0.1472, 0.7866, 0.6444], ["O", 0.7612, 0.3501, 0.7465], ["O", 0.6042, 0.1373, 0.6926], ["O", 0.8175, 0.4543, 0.6944], ["O", 0.2904, 0.0339, 0.8101], ["O", 0.8891, 0.2529, 0.8067], ["Ti", 0.3132, 0.7257, 0.79], ["Ti", 0.9326, 0.9065, 0.8751], ["Mg", 0.8342, 0.3266, 0.6659], ["O", 0.1084, 0.9689, 0.8607], ["Ti", 0.0838, 0.3739, 0.8888], ["O", 0.6627, 0.2651, 0.7967], ["Ti", 0.0289, 0.665, 0.6688], ["O", 0.3201, 0.8572, 0.9174], ["Mg", 0.6251, 0.327, 0.7183], ["O", 0.846, 0.9421, 0.7777], ["O", 0.7917, 0.739, 0.8606], ["O", 0.6127, 0.7507, 0.7509], ["O", 0.324, 0.527, 0.6933], ["O", 0.8032, 0.6604, 0.7677], ["O", 0.5413, 0.5211, 0.9567], ["O", 0.3146, 0.6992, 0.7536], ["Mg", 0.3731, 0.5308, 0.9304], ["Ti", 0.6957, 0.4544, 0.78], ["O", 0.0005, 0.3486, 0.6913], ["O", 0.9303, 0.9481, 0.6503], ["Ti", 0.005, 0.957, 0.7882], ["O", 0.0743, 0.8998, 0.7586], ["O", 0.4888, 0.3029, 0.6886], ["O", 0.5049, 0.5151, 0.6465], ["O", 0.7888, 0.1593, 0.9619], ["Mg", 0.3005, 0.0336, 0.8825], ["O", 0.3397, 0.3308, 0.811], ["Ti", 0.6887, 0.6605, 0.7359], ["O", 0.0023, 0.794, 0.6895], ["Ti", 0.3295, 0.9888, 0.9404], ["O", 0.3151, 0.5853, 0.8117], ["O", 0.2432, 0.5577, 0.9001], ["O", 0.1605, 0.3221, 0.6499], ["Ti", 0.8035, 0.2314, 0.7702], ["O", 0.1626, 0.3575, 0.8521], ["O", 0.1704, 0.862, 0.964], ["Mg", 0.5646, 0.4026, 0.8606], ["O", 0.3273, 0.6278, 0.6455], ["O", 0.6382, 0.7733, 0.8241], ["O", 0.0142, 0.606, 0.7436], ["O", 0.4848, 0.5396, 0.8572], ["O", 0.8136, 0.1519, 0.6484], ["O", 0.1907, 0.3272, 0.9612], ["Ti", 0.4865, 0.6534, 0.6682], ["O", 0.881, 0.5187, 0.7957], ["Mg", 0.2844, 0.2505, 0.6772], ["Ti", 0.5077, 0.1754, 0.6635], ["O", 0.1406, 0.6233, 0.6922], ["O", 0.0371, 0.0276, 0.9598], ["O", 0.8537, 0.7128, 0.96], ["O", 0.6477, 0.3122, 0.9591], ["Ti", 0.9929, 0.6832, 0.777], ["O", 0.4957, 0.8159, 0.6917], ["O", 0.0802, 0.2344, 0.9085], ["O", 0.6604, 0.3245, 0.6447], ["Ti", 0.5031, 0.3294, 0.9311], ["O", 0.8801, 0.8502, 0.9131], ["O", 0.5804, 0.876, 0.8751], ["O", 0.3367, 0.1762, 0.961], ["O", 0.1823, 0.0097, 0.9186], ["O", 0.5078, 0.0157, 0.6455], ["O", 0.3187, 0.8928, 0.8566], ["Ti", 0.6159, 0.7306, 0.8622], ["O", 0.6602, 0.818, 0.9599], ["O", 0.1536, 0.7326, 0.7996], ["O", 0.7493, 0.4081, 0.854], ["O", 0.7025, 0.0545, 0.7607], ["O", 0.1174, 0.1225, 0.6979], ["O", 0.8458, 0.8413, 0.7174], ["Mg", 0.9882, 0.1976, 0.8343], ["Ti", 0.6294, 0.9858, 0.676], ["Mg", 0.3239, 0.6945, 0.7139], ["O", 0.9683, 0.806, 0.8114], ["Mg", 0.4517, 0.0122, 0.8254], ["O", 0.6339, 0.4176, 0.9039], ["Ti", 0.3298, 0.4603, 0.8324], ["Mg", 0.3708, 0.7908, 0.8837], ["Ti", 0.021, 0.8414, 0.9373], ["Ti", 0.7703, 0.2948, 0.8296], ["Mg", 0.7962, 0.3834, 0.8939]]}, "structure_after_r2scan": {"lattice_angstrom": [[9.567, 5.524, 0.0], [-9.567, 5.524, 0.0], [0.0, 0.0, 46.187]], "sites_fractional": [["Ga", 0.0015, 0.4983, 0.6061], ["Ga", 0.1653, 0.8287, 0.6063], ["Ga", 0.9893, 0.9907, 0.6106], ["Ga", 0.1647, 0.3298, 0.6088], ["Ga", 0.3308, 0.6628, 0.6061], ["Ga", 0.3301, 0.1619, 0.6077], ["Ga", 0.4974, 0.4997, 0.6073], ["Ga", 0.6632, 0.8327, 0.6081], ["Ga", 0.4982, 0.9985, 0.6065], ["Ga", 0.6658, 0.332, 0.6044], ["Ga", 0.8335, 0.6656, 0.6083], ["Ga", 0.829, 0.1629, 0.6085], ["N", 0.1665, 0.6635, 0.5923], ["N", 0.3305, 0.9967, 0.5934], ["N", 0.1598, 0.1591, 0.5959], ["N", 0.3298, 0.4943, 0.5931], ["N", 0.497, 0.8313, 0.5934], ["N", 0.4967, 0.3321, 0.5935], ["N", 0.6673, 0.6671, 0.5943], ["N", 0.8298, 0.9972, 0.5941], ["N", 0.6655, 0.165, 0.5925], ["N", 0.8341, 0.5006, 0.5934], ["N", 0.9982, 0.832, 0.5943], ["N", 0.9984, 0.3289, 0.594], ["Ga", 0.1669, 0.6663, 0.5506], ["Ga", 0.3331, 0.9997, 0.5512], ["Ga", 0.165, 0.1653, 0.5524], ["Ga", 0.3325, 0.4987, 0.5512], ["Ga", 0.4999, 0.8332, 0.5512], ["Ga", 0.499, 0.3334, 0.5512], ["Ga", 0.6671, 0.6672, 0.5517], ["Ga", 0.8331, 0.9998, 0.5519], ["Ga", 0.6671, 0.1661, 0.5508], ["Ga", 0.834, 0.501, 0.5511], ["Ga", 0.9994, 0.8338, 0.5518], ["Ga", 0.9999, 0.3323, 0.5517], ["N", 0.0, 0.5, 0.5374], ["N", 0.1667, 0.8333, 0.5374], ["N", 0.0, 0.0, 0.5374], ["N", 0.1667, 0.3333, 0.5374], ["N", 0.3333, 0.6667, 0.5374], ["N", 0.3333, 0.1667, 0.5374], ["N", 0.5, 0.5, 0.5374], ["N", 0.6667, 0.8333, 0.5374], ["N", 0.5, 0.0, 0.5374], ["N", 0.6667, 0.3333, 0.5374], ["N", 0.8333, 0.6667, 0.5374], ["N", 0.8333, 0.1667, 0.5374], ["Ga", 0.0, 0.5, 0.495], ["Ga", 0.1667, 0.8333, 0.495], ["Ga", 0.0, 0.0, 0.495], ["Ga", 0.1667, 0.3333, 0.495], ["Ga", 0.3333, 0.6667, 0.495], ["Ga", 0.3333, 0.1667, 0.495], ["Ga", 0.5, 0.5, 0.495], ["Ga", 0.6667, 0.8333, 0.495], ["Ga", 0.5, 0.0, 0.495], ["Ga", 0.6667, 0.3333, 0.495], ["Ga", 0.8333, 0.6667, 0.495], ["Ga", 0.8333, 0.1667, 0.495], ["N", 0.1667, 0.6667, 0.4812], ["N", 0.3333, 1.0, 0.4812], ["N", 0.1667, 0.1667, 0.4812], ["N", 0.3333, 0.5, 0.4812], ["N", 0.5, 0.8333, 0.4812], ["N", 0.5, 0.3333, 0.4812], ["N", 0.6667, 0.6667, 0.4812], ["N", 0.8333, 1.0, 0.4812], ["N", 0.6667, 0.1667, 0.4812], ["N", 0.8333, 0.5, 0.4812], ["N", 0.0, 0.8333, 0.4812], ["N", 1.0, 0.3333, 0.4812], ["Ga", 0.1667, 0.6667, 0.4388], ["Ga", 0.3333, 1.0, 0.4388], ["Ga", 0.1667, 0.1667, 0.4388], ["Ga", 0.3333, 0.5, 0.4388], ["Ga", 0.5, 0.8333, 0.4388], ["Ga", 0.5, 0.3333, 0.4388], ["Ga", 0.6667, 0.6667, 0.4388], ["Ga", 0.8333, 1.0, 0.4388], ["Ga", 0.6667, 0.1667, 0.4388], ["Ga", 0.8333, 0.5, 0.4388], ["Ga", 0.0, 0.8333, 0.4388], ["Ga", 1.0, 0.3333, 0.4388], ["N", 0.0, 0.5, 0.4249], ["N", 0.1667, 0.8333, 0.4249], ["N", 0.0, 0.0, 0.4249], ["N", 0.1667, 0.3333, 0.4249], ["N", 0.3333, 0.6667, 0.4249], ["N", 0.3333, 0.1667, 0.4249], ["N", 0.5, 0.5, 0.4249], ["N", 0.6667, 0.8333, 0.4249], ["N", 0.5, 0.0, 0.4249], ["N", 0.6667, 0.3333, 0.4249], ["N", 0.8333, 0.6667, 0.4249], ["N", 0.8333, 0.1667, 0.4249], ["Ga", 0.0, 0.5, 0.3826], ["Ga", 0.1667, 0.8333, 0.3826], ["Ga", 0.0, 0.0, 0.3826], ["Ga", 0.1667, 0.3333, 0.3826], ["Ga", 0.3333, 0.6667, 0.3826], ["Ga", 0.3333, 0.1667, 0.3826], ["Ga", 0.5, 0.5, 0.3826], ["Ga", 0.6667, 0.8333, 0.3826], ["Ga", 0.5, 0.0, 0.3826], ["Ga", 0.6667, 0.3333, 0.3826], ["Ga", 0.8333, 0.6667, 0.3826], ["Ga", 0.8333, 0.1667, 0.3826], ["N", 0.1667, 0.6667, 0.3687], ["N", 0.3333, 1.0, 0.3687], ["N", 0.1667, 0.1667, 0.3687], ["N", 0.3333, 0.5, 0.3687], ["N", 0.5, 0.8333, 0.3687], ["N", 0.5, 0.3333, 0.3687], ["N", 0.6667, 0.6667, 0.3687], ["N", 0.8333, 1.0, 0.3687], ["N", 0.6667, 0.1667, 0.3687], ["N", 0.8333, 0.5, 0.3687], ["N", 0.0, 0.8333, 0.3687], ["N", 1.0, 0.3333, 0.3687], ["H", 0.3333, 1.0, 0.3466], ["H", 0.1667, 0.1667, 0.3466], ["H", 0.3333, 0.5, 0.3466], ["H", 0.5, 0.8333, 0.3466], ["H", 0.6667, 0.6667, 0.3466], ["H", 0.6667, 0.1667, 0.3466], ["H", 0.8333, 0.5, 0.3466], ["H", 0.0, 0.8333, 0.3466], ["H", 1.0, 0.3333, 0.3466], ["Ga", 0.0047, 0.5049, 0.9995], ["Ga", 0.1692, 0.8368, 0.0026], ["Ga", 0.0059, 0.0044, 0.9997], ["Ga", 0.1716, 0.3342, 0.0005], ["Ga", 0.3294, 0.6651, 0.9969], ["Ga", 0.3353, 0.169, 0.0004], ["Ga", 0.505, 0.5036, 0.9989], ["Ga", 0.6672, 0.8352, 0.9997], ["Ga", 0.5007, 0.0006, 0.0022], ["Ga", 0.6674, 0.3339, 0.9998], ["Ga", 0.8385, 0.6731, 0.999], ["Ga", 0.8341, 0.1682, 0.0007], ["N", 0.1696, 0.6698, 0.0144], ["N", 0.3364, 0.0038, 0.0151], ["N", 0.1696, 0.1683, 0.015], ["N", 0.3386, 0.5037, 0.013], ["N", 0.4981, 0.8312, 0.013], ["N", 0.5033, 0.3376, 0.0134], ["N", 0.6703, 0.6688, 0.0134], ["N", 0.8361, 0.0015, 0.0131], ["N", 0.6677, 0.1691, 0.0149], ["N", 0.8347, 0.5028, 0.0123], ["N", 0.0013, 0.8362, 0.0143], ["N", 0.0032, 0.3359, 0.0129], ["Ga", 0.1678, 0.6669, 0.0562], ["Ga", 0.3338, 0.0009, 0.0568], ["Ga", 0.167, 0.1667, 0.0565], ["Ga", 0.3346, 0.5012, 0.0555], ["Ga", 0.499, 0.832, 0.0556], ["Ga", 0.5004, 0.3342, 0.0558], ["Ga", 0.6671, 0.6666, 0.0557], ["Ga", 0.8339, 0.9999, 0.0558], ["Ga", 0.6667, 0.1673, 0.0566], ["Ga", 0.8335, 0.5007, 0.0554], ["Ga", 0.9996, 0.8337, 0.0563], ["Ga", 0.0007, 0.3339, 0.0557], ["N", 0.0, 0.5, 0.0701], ["N", 0.1667, 0.8333, 0.0701], ["N", 0.0, 0.0, 0.0701], ["N", 0.1667, 0.3333, 0.0701], ["N", 0.3333, 0.6667, 0.0701], ["N", 0.3333, 0.1667, 0.0701], ["N", 0.5, 0.5, 0.0701], ["N", 0.6667, 0.8333, 0.0701], ["N", 0.5, 0.0, 0.0701], ["N", 0.6667, 0.3333, 0.0701], ["N", 0.8333, 0.6667, 0.0701], ["N", 0.8333, 0.1667, 0.0701], ["Ga", 0.0, 0.5, 0.1125], ["Ga", 0.1667, 0.8333, 0.1125], ["Ga", 0.0, 0.0, 0.1125], ["Ga", 0.1667, 0.3333, 0.1125], ["Ga", 0.3333, 0.6667, 0.1125], ["Ga", 0.3333, 0.1667, 0.1125], ["Ga", 0.5, 0.5, 0.1125], ["Ga", 0.6667, 0.8333, 0.1125], ["Ga", 0.5, 0.0, 0.1125], ["Ga", 0.6667, 0.3333, 0.1125], ["Ga", 0.8333, 0.6667, 0.1125], ["Ga", 0.8333, 0.1667, 0.1125], ["N", 0.1667, 0.6667, 0.1263], ["N", 0.3333, 1.0, 0.1263], ["N", 0.1667, 0.1667, 0.1263], ["N", 0.3333, 0.5, 0.1263], ["N", 0.5, 0.8333, 0.1263], ["N", 0.5, 0.3333, 0.1263], ["N", 0.6667, 0.6667, 0.1263], ["N", 0.8333, 1.0, 0.1263], ["N", 0.6667, 0.1667, 0.1263], ["N", 0.8333, 0.5, 0.1263], ["N", 0.0, 0.8333, 0.1263], ["N", 1.0, 0.3333, 0.1263], ["Ga", 0.1667, 0.6667, 0.1687], ["Ga", 0.3333, 1.0, 0.1687], ["Ga", 0.1667, 0.1667, 0.1687], ["Ga", 0.3333, 0.5, 0.1687], ["Ga", 0.5, 0.8333, 0.1687], ["Ga", 0.5, 0.3333, 0.1687], ["Ga", 0.6667, 0.6667, 0.1687], ["Ga", 0.8333, 1.0, 0.1687], ["Ga", 0.6667, 0.1667, 0.1687], ["Ga", 0.8333, 0.5, 0.1687], ["Ga", 0.0, 0.8333, 0.1687], ["Ga", 1.0, 0.3333, 0.1687], ["N", 0.0, 0.5, 0.1826], ["N", 0.1667, 0.8333, 0.1826], ["N", 0.0, 0.0, 0.1826], ["N", 0.1667, 0.3333, 0.1826], ["N", 0.3333, 0.6667, 0.1826], ["N", 0.3333, 0.1667, 0.1826], ["N", 0.5, 0.5, 0.1826], ["N", 0.6667, 0.8333, 0.1826], ["N", 0.5, 0.0, 0.1826], ["N", 0.6667, 0.3333, 0.1826], ["N", 0.8333, 0.6667, 0.1826], ["N", 0.8333, 0.1667, 0.1826], ["Ga", 0.0, 0.5, 0.2249], ["Ga", 0.1667, 0.8333, 0.2249], ["Ga", 0.0, 0.0, 0.2249], ["Ga", 0.1667, 0.3333, 0.2249], ["Ga", 0.3333, 0.6667, 0.2249], ["Ga", 0.3333, 0.1667, 0.2249], ["Ga", 0.5, 0.5, 0.2249], ["Ga", 0.6667, 0.8333, 0.2249], ["Ga", 0.5, 0.0, 0.2249], ["Ga", 0.6667, 0.3333, 0.2249], ["Ga", 0.8333, 0.6667, 0.2249], ["Ga", 0.8333, 0.1667, 0.2249], ["N", 0.1667, 0.6667, 0.2388], ["N", 0.3333, 1.0, 0.2388], ["N", 0.1667, 0.1667, 0.2388], ["N", 0.3333, 0.5, 0.2388], ["N", 0.5, 0.8333, 0.2388], ["N", 0.5, 0.3333, 0.2388], ["N", 0.6667, 0.6667, 0.2388], ["N", 0.8333, 1.0, 0.2388], ["N", 0.6667, 0.1667, 0.2388], ["N", 0.8333, 0.5, 0.2388], ["N", 0.0, 0.8333, 0.2388], ["N", 1.0, 0.3333, 0.2388], ["H", 0.3333, 1.0, 0.2609], ["H", 0.1667, 0.1667, 0.2609], ["H", 0.3333, 0.5, 0.2609], ["H", 0.5, 0.8333, 0.2609], ["H", 0.6667, 0.6667, 0.2609], ["H", 0.6667, 0.1667, 0.2609], ["H", 0.8333, 0.5, 0.2609], ["H", 0.0, 0.8333, 0.2609], ["H", 1.0, 0.3333, 0.2609], ["O", 0.9961, 0.456, 0.9073], ["Ti", 0.9621, 0.4686, 0.7247], ["O", 0.4141, 0.2544, 0.8562], ["O", 0.497, 0.0109, 0.9616], ["O", 0.47, 0.1405, 0.9161], ["Ti", 0.1366, 0.6094, 0.9311], ["O", 0.043, 0.7114, 0.917], ["Mg", 0.1842, 0.8989, 0.8301], ["O", 0.8372, 0.6573, 0.6493], ["O", 0.021, 0.5347, 0.9607], ["Mg", 0.979, 0.1515, 0.676], ["O", 0.9098, 0.2825, 0.8631], ["O", 0.2958, 0.6289, 0.9581], ["O", 0.9905, 0.3529, 0.748], ["Mg", 0.0746, 0.9645, 0.7176], ["Mg", 0.7874, 0.727, 0.8141], ["Ti", 0.6563, 0.157, 0.9432], ["O", 0.7248, 0.1818, 0.9052], ["O", 0.35, 0.3216, 0.9174], ["Mg", 0.6593, 0.9077, 0.7883], ["O", 0.8823, 0.0414, 0.8605], ["O", 0.6616, 0.1381, 0.8435], ["Ti", 0.8522, 0.8103, 0.6773], ["Ti", 0.6798, 0.6938, 0.9403], ["O", 0.6558, 0.5204, 0.8125], ["O", 0.6216, 0.4892, 0.7454], ["Mg", 0.7871, 0.9764, 0.7365], ["Ti", 0.2898, 0.2027, 0.8259], ["Ti", 0.1749, 0.1758, 0.9381], ["O", 0.6335, 0.8289, 0.6481], ["Ti", 0.1637, 0.4783, 0.6718], ["O", 0.6325, 0.7029, 0.9049], ["Ti", 0.7495, 0.0993, 0.8727], ["O", 0.488, 0.9127, 0.7982], ["Mg", 0.658, 0.4995, 0.6682], ["O", 0.0067, 0.4963, 0.6462], ["O", 0.1052, 0.1455, 0.8107], ["O", 0.3503, 0.1645, 0.6474], ["O", 0.7875, 0.0308, 0.6959], ["O", 0.6656, 0.6597, 0.6921], ["O", 0.1468, 0.7872, 0.6449], ["O", 0.785, 0.3791, 0.7468], ["O", 0.6234, 0.1529, 0.6919], ["O", 0.8351, 0.4741, 0.6938], ["O", 0.3216, 0.0824, 0.8073], ["O", 0.9152, 0.2856, 0.8066], ["Ti", 0.331, 0.7481, 0.792], ["Ti", 0.9599, 0.9369, 0.8724], ["Mg", 0.8368, 0.3289, 0.6672], ["O", 0.1401, 0.0167, 0.8583], ["Ti", 0.0905, 0.37, 0.8911], ["O", 0.6864, 0.2931, 0.7973], ["Ti", 0.0271, 0.6657, 0.6694], ["O", 0.3179, 0.8346, 0.9172], ["Mg", 0.6456, 0.356, 0.7193], ["O", 0.8665, 0.9702, 0.7771], ["O", 0.8191, 0.7665, 0.8586], ["O", 0.6312, 0.7771, 0.7512], ["O", 0.3297, 0.5357, 0.6935], ["O", 0.8232, 0.6912, 0.7688], ["O", 0.5281, 0.5156, 0.9571], ["O", 0.3257, 0.6939, 0.7568], ["Mg", 0.3418, 0.4927, 0.9383], ["Ti", 0.7204, 0.4832, 0.7813], ["O", 0.0063, 0.3522, 0.6913], ["O", 0.9361, 0.9558, 0.6503], ["Ti", 0.0286, 0.99, 0.7866], ["O", 0.0953, 0.9251, 0.7575], ["O", 0.5036, 0.317, 0.6897], ["O", 0.508, 0.5228, 0.6472], ["O", 0.7954, 0.1603, 0.9618], ["Mg", 0.3232, 0.0844, 0.8811], ["O", 0.3585, 0.3808, 0.8104], ["Ti", 0.7064, 0.6849, 0.7367], ["O", 0.0064, 0.7986, 0.69], ["Ti", 0.331, 0.977, 0.9384], ["O", 0.323, 0.6294, 0.8219], ["O", 0.2408, 0.5276, 0.9065], ["O", 0.1649, 0.3288, 0.6497], ["Ti", 0.829, 0.263, 0.7704], ["O", 0.1796, 0.3657, 0.8548], ["O", 0.1773, 0.8603, 0.963], ["Mg", 0.5929, 0.439, 0.8595], ["O", 0.3305, 0.6362, 0.6457], ["O", 0.6587, 0.8, 0.8234], ["O", 0.0325, 0.6361, 0.7433], ["O", 0.5074, 0.5698, 0.8583], ["O", 0.8185, 0.1576, 0.6481], ["O", 0.1989, 0.3224, 0.9616], ["Ti", 0.4865, 0.664, 0.6681], ["O", 0.9066, 0.552, 0.7958], ["Mg", 0.2967, 0.2658, 0.6772], ["Ti", 0.5183, 0.1874, 0.6645], ["O", 0.1403, 0.6235, 0.694], ["O", 0.0428, 0.0225, 0.9604], ["O", 0.8506, 0.713, 0.9586], ["O", 0.6496, 0.3097, 0.959], ["Ti", 0.0165, 0.7171, 0.7763], ["O", 0.4993, 0.8223, 0.6922], ["O", 0.0744, 0.2178, 0.9097], ["O", 0.6679, 0.3346, 0.6451], ["Ti", 0.5026, 0.3198, 0.9305], ["O", 0.922, 0.8866, 0.9098], ["O", 0.6042, 0.9031, 0.8752], ["O", 0.3432, 0.1711, 0.9607], ["O", 0.1964, 0.0117, 0.9179], ["O", 0.5129, 0.0249, 0.646], ["O", 0.3495, 0.9476, 0.8553], ["Ti", 0.6437, 0.7603, 0.862], ["O", 0.6558, 0.8165, 0.9602], ["O", 0.18, 0.7734, 0.7985], ["O", 0.7719, 0.4315, 0.8557], ["O", 0.7275, 0.0859, 0.7606], ["O", 0.1282, 0.1349, 0.697], ["O", 0.8609, 0.8603, 0.7177], ["Mg", 0.0081, 0.2206, 0.8332], ["Ti", 0.6371, 0.9931, 0.6753], ["Mg", 0.3305, 0.6966, 0.7163], ["O", 0.9948, 0.8444, 0.8108], ["Mg", 0.4798, 0.0556, 0.8219], ["O", 0.6382, 0.4241, 0.9053], ["Ti", 0.3447, 0.4926, 0.8362], ["Mg", 0.4087, 0.853, 0.8807], ["Ti", 0.0224, 0.84, 0.9353], ["Ti", 0.7948, 0.3222, 0.8306], ["Mg", 0.8068, 0.4042, 0.8961]]}, "definitions": "The barrier for holes is the channel's valence edge less the insulator's, and that for electrons is the insulator's conduction edge less the channel's. By our own rule, the glass's valence edge passes over one filled level for every 20 anions, which in oxides usually puts it 0.2 to 0.7 eV under the highest, and with nitrogen can put it further. Its conduction edge passes over up to as many empty levels that are spread over fewer than ten atoms.", "notes_on_the_results": {"known_limit": "Against 12 measured cases on GaN and SiC, ten of this method's conduction edges were within about 0.8 eV, as often high as low. MgO's was about 3 eV too low, and that of an oxide of Al and Ti 1.5 eV too high. So a change in the barrier for electrons between insulators was no better than predicting none. "}, "run_times": ["r²SCAN and HSE06 on the channel's crystal (4 atoms): 11 s on 16 vCPUs (Intel Xeon).", "melt, quench and vibrations of the glass with PET-MAD, 6 runs (112 atoms): 1,407 to 3,600 s each on 4 vCPUs (AMD EPYC, Intel Xeon).", "r²SCAN relaxation of the glass in the DFT code, 6 runs (112 atoms): 219 to 742 s each on 16 vCPUs (AMD EPYC, Intel Xeon).", "levels of the glass in the DFT code, once with HSE06 and twice with dielectric-dependent PBE0, 6 runs (112 atoms): 302 to 437 s each on 16 vCPUs (AMD EPYC).", "melt and quench of the insulator on the channel with PET-MAD, 10 runs (294 atoms): 836 to 1,898 s each on 16 vCPUs (AMD EPYC, Intel Xeon).", "r²SCAN relaxation of the stack in the DFT code, 10 runs (384 atoms): 339 to 1,080 s each on 16 vCPUs (AMD EPYC, Intel Xeon)."]}